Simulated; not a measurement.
{"formula": "GeS", "space_group": "I4/m", "property": "band gap under pressure", "method": {"name": "r²SCAN+rVV10, from cells of slightly less and more volume with the shape and atoms relaxed, at 0 K", "program": "dft", "known_error": "In our tests of r²SCAN on nine mostly stiff crystals without moments, the gap's dE/d ln V was on average 1.0 eV from the measured one and its dE/dP 7 meV per GPa, though a soft crystal's error per GPa can be many times that."}, "notes": ["Its molecules, chains or layers are only weakly bound to one another, so the modulus, and any slope per GPa, is rough.", "The remaining notes are on the crystal's structure and ground state.", "The gap in r²SCAN+rVV10 is typically 20 to 30% too narrow, by our tests."], "values": {"gap_slope_with_pressure_meV_per_GPa": -150, "gap_slope_with_log_volume_eV": 3.0, "least_direct_gap_slope_with_log_volume_eV": 2.45, "hydrostatic_bulk_modulus_GPa": 20.1}, "measured": ["Measured on GeS (alpha-SnS type, Pnma): bulk modulus 40.7 GPa."], "structure": {"cell": {"a": 10.664, "c": 3.462}, "sites": [["Ge", "8h", 0.1127, 0.2171, 0], ["S", "8h", 0.1379, 0.6625, 0]], "relaxed_in": "r²SCAN+rVV10", "starting_structure": "a calculated one from the Alexandria database"}, "ground_state": {"method": "r²SCAN+rVV10", "program": "dft", "energy_above_hull_meV_per_atom": 120, "band_gap_eV": 1.42, "magnetic_order": "none"}, "notes_on_the_results": {"notes": ["With 2% less and more volume (steps of 0.02 in ln V), and the shape and atoms relaxed, the pressure changes by +0.44 and −0.37 GPa, which is a bulk modulus of 20.1 GPa. Each 1% of volume changes a by 0.44% and c by 0.12%.", "The r²SCAN+rVV10 gap changes by −62 meV when squeezed and by +59 meV when stretched, so dE/d ln V is 3.00 eV and dE/dP is −149.6 meV per GPa.", "The least direct gap changes by −50 meV when squeezed and by +48 meV when stretched, so its dE/d ln V is 2.45 eV and its dE/dP is −122.2 meV per GPa.", "The remaining notes are on the crystal's structure and ground state.", "Another structure of this formula, a measured one (COD 2107064) in space group Pnma, whose strongest bonds, judged by their lengths, form layers, lies 100 meV per atom below the crystal."]}, "run_times": {"this_property": ["r²SCAN+rVV10 relaxation in a fixed cell, 5 runs (8 atoms, 192 k-points): from 3 s (1 step) to 10 s (3 steps) on 16 vCPUs, summing to 34 s.", "r²SCAN+rVV10 single point with band energies, 3 runs (8 atoms, 81 k-points, bands at 26 k-points): 10 to 11 s each on 4 vCPUs (Intel Xeon), summing to 32 s.", "Together these used 11 vCPU-minutes."]}}